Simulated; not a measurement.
{"material": "A free film of tetragonal (P4₂/nmc) HfO2 with (100) faces, 8 layers of cations thick, at its crystal's own lattice, with 1 × (H2O taken up) on each face of the cell", "series": ["A free film of tetragonal (P4₂/nmc) HfO2 with (100) faces, 8 layers of cations thick, at its crystal's own lattice, with both faces ended alike. What changes is the ending.", "A free film of HfO2 with faces that come from the fluorite cube's {110}, 8 layers of cations thick, at its crystal's own lattice, with 1 × (H2O taken up) on each face of the cell. What changes is the phase and its face.", "A free film of a compound in the phase tetragonal (P4₂/nmc) with (100) faces, 8 layers of cations thick, at its crystal's own lattice, with 1 × (H2O taken up) on each face of the cell. What changes is the compound.", "A free film of tetragonal (P4₂/nmc) HfO2 with (100) faces, 8 layers of cations thick, at its crystal's own lattice, with n × (H2O taken up) on each face of the cell. What changes is the number n."], "method": "Plane-wave PAW DFT in VASP 6.6.1, with static nuclei and a 600 eV cutoff, on a neutral periodic film of Hf16O34H4 with 14 Å of vacuum and a dipole correction. It was cut from the crystal's r²SCAN+rVV10 structure (indexed on a cell of 3.565, 3.565 and 5.157 Å at 90.0°, 90.0° and 90.0°), with a face of 5.157 × 7.131 Å at 90.0°. Energies are on a 2×1 k-mesh that is shifted off Γ. Levels are on a 2×2 one with Γ, which can miss a band's edge, and so are HSE06's energies, as differences from r²SCAN+rVV10's. One-shot HSE06 is HSE06's energy and levels on r²SCAN+rVV10's orbitals, without self-consistency. There is no vibrational energy, substrate or electrode. The learned potential PET-MAD, with an electrostatic term of ours, relaxed 453 arrangements of a face on 1 cut of the crystal, with the inside held, and then 48 whole films. It also relaxed 4 starts made from the forms that like films take at another thickness or strain, in a smaller cell or in a like compound. With steps from PET-MAD, r²SCAN+rVV10 relaxed 5 structures, and this is the lowest that keeps the phase. The others ended +0.05, +0.08, -0.36 and -0.40 eV from it. No larger cell was searched, and no other phase unless this film or a like one fell into it. Every atom was free, with no symmetry. The other functionals' values are single points on that structure and on its crystal's. By our own marks, a film keeps its phase if at most a twentieth of its middle layers' bonds break, as few are new, and as vectors they lie within 0.3 Å of the crystal's on average, and keep 40% of the differences between their lengths. A bond that moves by over 1.2 Å counts as broken.", "known_errors": ["r²SCAN+rVV10's adsorption energies of water, with no vibrations, against 10 heats measured on oxides' powders: 39% off on average (our mark is 25%), and 10 are too large in size; the changes between them are 59% off (mark 50%), and 26 of 33 go the right way. This missed our marks.", "r²SCAN+rVV10's adsorption energies of water and ammonia, with no vibrations, against 6 from thermal desorption off single faces of TiO2 and MgO: 24% off on average (our mark is 25%), and 5 are too large in size; the changes between them are 40% off (mark 50%), and 6 of 6 go the right way. This met our marks.", "r²SCAN+rVV10's surface energies with water, against 7 measured on powders: 62% off on average (our mark is 25%), and 0 are too large in size; the changes between them are 92% off (mark 50%), and 13 of 17 go the right way. This missed our marks.", "The crystals' ionisation energies in HSE06, one-shot or self-consistent, against 9 from photoemission on oxides and GaN: 7% off on average (our mark is 10%), and 3 are too large in size; the changes between them are 71% off (mark 50%), and 24 of 27 go the right way. This missed our marks.", "A search with twice the effort, from another seed, found a lower form, by over 0.02 J/m², in 3 of 34 films with an ending or moved ions that keep their phase. The largest gain was 0.09 J/m², or 8% of their mean surface energy.", "The records give the forms so found, but a film with no such start may have missed as much.", "With hydrogen on the faces, the levels depend on which of several nearly tied arrangements is lowest. In 33 of our first 94 watered films with several forms, those within 0.1 eV of each other differed by over 0.5 eV in the vacuum's step, and by up to 1.9 eV, or 30% of an ionisation energy.", "In PBEsol, Quantum ESPRESSO's energies for each area differ from VASP's by 1.1% on average, in 82 of our bare films.", "On average over the 348 of our bare HfO2 films that had both, one-shot HSE06 differs from self-consistent HSE06 by 0.3% in the energy for each area, +0.05 eV (+0.6%) in the ionisation energy and +0.13 eV (+2.5%) in the gap.", "Another code, our DFT code, with its own PAW files, puts the polar, antipolar and tetragonal crystals' r²SCAN+rVV10 energies over the monoclinic's within 2.1 meV per cation of VASP's, and within 3.5%."], "doubts": ["Some of these results are doubtful; see the notes after them."], "thickness_at_the_crystal's_density_nm": 1.43, "r²SCAN+rVV10_phase": "Of the 96 bonds that its middle has as cut, it has broken 2, and it has made 0 new. As vectors they lie 0.21 Å from the crystal's, and have 89% of the differences between their lengths. The coordination there is 6.8. So it keeps its phase. It is only metastable, as another film that was found lies 0.40 eV a cell (25 meV per cation) lower in r²SCAN+rVV10, at the same lattice. Of the 96 bonds that that one's middle has as cut, it has broken 6, and it has made 0 new. As vectors they lie 0.44 Å from the crystal's, and have 31% of the differences between their lengths. The coordination there is 6.5. So it has left its phase, as it was cut. Of the compound's crystals that we calculated, each turned and strained to fit, the nearest to its middle is tetragonal (P4₂/nmc), with the atoms a root-mean-square 0.29 Å off, and the next is cubic P-43m (the rhombohedral R3m phase before any strain), at 0.31 Å. That is no close fit.", "energies": {"about": "The film's energy over that of its crystal and the gases, for the area of its two faces, so it's their mean. The cell takes up 2 H2O, as free molecules at 0 K.", "surface_energy_J_per_m2": {"r²SCAN+rVV10": 0.942, "r²SCAN": 0.726, "PBEsol": 0.662, "LDA": 0.768, "one-shot HSE06": 0.632, "spread_as_percent_of_the_main_value": 33}, "the_compound's_usual_phase": "monoclinic (P2₁/c)", "the_film's_energy_over_that_phase's_crystal_and_the_gases_meV_per_cation": {"r²SCAN+rVV10": 397.9, "r²SCAN": 355.8, "PBEsol": 324.7, "LDA": 334.8, "one-shot HSE06": 336.8}, "its_own_crystal's_part_of_that_meV_per_cation": {"r²SCAN+rVV10": 127.8, "r²SCAN": 147.5, "PBEsol": 134.8, "LDA": 114.6, "one-shot HSE06": 155.5}, "coverage": "2.72 × (H2O taken up) per nm²", "energy_of_the_change_from_the_bare_film_eV": {"for": "each (H2O taken up)", "r²SCAN+rVV10": -1.607, "r²SCAN": -1.421, "PBEsol": -1.303, "LDA": -1.663, "one-shot HSE06": -1.249, "methods_agree_on_the_sign": "yes"}}, "r²SCAN+rVV10_stress": {"about": "The film's stress beyond its crystal's, as the mean of its two faces. It's positive where a face would shrink, and x is along the cell's first axis.", "surface_stress_N_per_m": {"xx": -0.12, "yy": 1.79, "xy": 0.41}}, "levels_eV": {"the_top's_vacuum_over_the_bottom's": {"r²SCAN+rVV10": 1.11, "r²SCAN": 1.11, "PBEsol": 1.04, "LDA": 1.02}, "about_the_edges": "Against the vacuum beside each face. The film's own edges are its last filled and first empty levels, wherever in the film they lie. The crystal's edges are those of the bulk, placed by the mean potential at the middle layers' cations, so they leave out surface states and confinement.", "the_film's_own_edges": {"r²SCAN+rVV10": {"top": {"ionisation_energy": 7.65, "electron_affinity": 2.94}, "bottom": {"ionisation_energy": 6.54, "electron_affinity": 1.83}, "gap": 4.71}, "one-shot HSE06": {"top": {"ionisation_energy": 8.43, "electron_affinity": 2.56}, "bottom": {"ionisation_energy": 7.32, "electron_affinity": 1.46}, "gap": 5.86}}, "the_crystal's_edges": {"r²SCAN+rVV10": {"top": {"ionisation_energy": 7.88, "electron_affinity": 2.71}, "bottom": {"ionisation_energy": 6.78, "electron_affinity": 1.61}, "gap": 5.17}, "one-shot HSE06": {"top": {"ionisation_energy": 8.59, "electron_affinity": 2.25}, "bottom": {"ionisation_energy": 7.49, "electron_affinity": 1.14}, "gap": 6.34}}}, "r²SCAN+rVV10_structure": {"about": "Coordinations are Hoppe's effective ones, with their weighted bond lengths. An anion's charge is Bader's, with its hydrogens'. A face's anions are those down to 1.2 Å under its outer layer of cations.", "space_group_within_0.05_A": "P1", "its_cut_leaves_two_like_faces": true, "the_crystal": {"coordination": 6.8, "bond_A": 2.143, "bader_charge_e": 2.67, "anions": ["8 O on 4 cations at 2.21 Å, -1.34 e"]}, "layers_of_cations_from_the_top": {"coordination": [5.7, 6.3, 7.1, 6.8, 6.8, 6.5, 7.0, 5.9], "bond_A": [2.075, 2.114, 2.168, 2.145, 2.147, 2.129, 2.155, 2.082], "bader_charge_e": [2.62, 2.65, 2.68, 2.67, 2.68, 2.67, 2.67, 2.62]}, "spacings_between_them_A": [1.628, 1.859, 1.755, 1.831, 1.697, 2.004, 1.447], "their_changes_from_the_crystal's_percent": [-8.7, 4.3, -1.5, 2.7, -4.8, 12.4, -18.8], "each_face's_anions_and_any_foreign_ones_inside": {"top": ["3 O on 3 cations at 2.08 Å, -1.31 e", "2 OH on 1 cation at 1.95 Å, -0.63 e"], "bottom": ["3 O on 3 cations at 2.10 Å, -1.31 e", "1 OH on 1 cation at 2.01 Å, -0.68 e", "1 OH on 2 cations at 2.19 Å, -0.70 e"]}, "cell_A": [[5.157, 0.0, 0.0], [0.0, 7.131, 0.0], [0.0, 0.0, 31.1]], "fractional_positions": {"H": "0.8521 0.7776 0.7744; 0.9130 0.4467 0.7610; 0.7819 0.7493 0.2697; 0.6649 0.0326 0.2256", "O": "0.9465 0.6966 0.7553; 0.9079 0.3201 0.7491; 0.3116 0.9956 0.7060; 0.8343 0.9963 0.6953; 0.2621 0.5004 0.6932; 0.8050 0.7034 0.6490; 0.8054 0.2876 0.6475; 0.3143 0.2244 0.6390; 0.3113 0.7732 0.6379; 0.7072 0.9941 0.5906; 0.2132 0.4957 0.5896; 0.7174 0.5013 0.5820; 0.1831 0.0020 0.5762; 0.2957 0.7384 0.5308; 0.7949 0.2360 0.5289; 0.7925 0.7606 0.5281; 0.2937 0.2588 0.5269; 0.2051 0.9919 0.4731; 0.6977 0.0026 0.4711; 0.7037 0.4918 0.4708; 0.1927 0.5100 0.4697; 0.3148 0.2492 0.4213; 0.7848 0.7559 0.4142; 0.8085 0.2268 0.4107; 0.2810 0.7567 0.4096; 0.6776 0.5022 0.3600; 0.1750 0.4881 0.3590; 0.1746 0.0203 0.3566; 0.6842 0.9772 0.3506; 0.2737 0.7571 0.3042; 0.6855 0.2610 0.2989; 0.7821 0.6666 0.2946; 0.2057 0.2654 0.2944; 0.5729 0.9456 0.2435", "Hf": "0.0762 0.7644 0.6976; 0.0718 0.2311 0.6975; 0.5556 0.9983 0.6516; 0.4955 0.4979 0.6388; 0.9998 0.2483 0.5855; 0.0054 0.7499 0.5853; 0.4963 0.9996 0.5307; 0.5028 0.4974 0.5273; 0.9877 0.7566 0.4709; 0.0002 0.2441 0.4693; 0.4760 0.5069 0.4171; 0.5019 0.0017 0.4140; 0.9836 0.7554 0.3544; 0.9393 0.2527 0.3478; 0.4439 0.4978 0.3085; 0.4317 0.0300 0.3007"}}, "notes_on_the_results": {"doubts": ["No barrier towards the lower film was calculated, so this one may only rest on a shoulder on the way there.", "The bare film leaves this phase, so the energy of the change from it includes that, and is only rough. "]}, "run_times": ["a crystal's r²SCAN+rVV10 relaxation in VASP, with steps from PET-MAD, 6 runs (12 atoms): 264 to 519 s each on 8 vCPUs (AMD EPYC).", "a search of the faces with the learned potential PET-MAD, 5 runs (48 to 54 atoms): 226 to 568 s each on 16 vCPUs (AMD EPYC, Intel Xeon).", "a film's r²SCAN+rVV10 relaxation in VASP, with steps from PET-MAD, 13 runs (48 to 54 atoms): 418 to 2,227 s each on 16 vCPUs (AMD EPYC, Intel Xeon).", "relaxations with the learned potential PET-MAD, 6 runs (48 to 54 atoms): 55 to 108 s each on 8 vCPUs (AMD EPYC, Intel Xeon).", "a film's single points in VASP, in r²SCAN+rVV10, r²SCAN, PBEsol and the LDA, with Bader's charges by critic2, 2 runs (48 to 54 atoms): 603 to 653 s each on 16 vCPUs (AMD EPYC, Intel Xeon).", "a film's one-shot HSE06 single point in VASP, after one in r²SCAN+rVV10, 2 runs (48 to 54 atoms): 631 to 884 s each on 16 vCPUs (AMD EPYC).", "a crystal's single points in VASP, in r²SCAN+rVV10, r²SCAN, PBEsol and the LDA, with Bader's charges by critic2, 2 runs (12 atoms): 150 to 288 s each on 8 vCPUs (AMD EPYC).", "a crystal's one-shot HSE06 single point in VASP, after one in r²SCAN+rVV10, 3 runs (12 atoms): 135 to 212 s each on 8 vCPUs (AMD EPYC).", "a crystal's r²SCAN+rVV10 relaxation in VASP, with steps from PET-MAD, 3 runs (12 to 24 atoms): 415 to 482 s each on 16 vCPUs (AMD EPYC).", "a crystal's single points in VASP, in r²SCAN+rVV10, r²SCAN, PBEsol and the LDA, with Bader's charges by critic2 (12 atoms): 176 s on 16 vCPUs (AMD EPYC).", "a film's HSE06 single point in VASP, after one in r²SCAN+rVV10 (48 atoms): 2,950 s on 32 vCPUs (AMD EPYC).", "a crystal's HSE06 single point in VASP, after one in r²SCAN+rVV10 (12 atoms): 969 s on 32 vCPUs (AMD EPYC).", "a molecule's r²SCAN+rVV10 relaxation in VASP, and its single points in the other functionals (3 atoms): 457 s on 16 vCPUs (AMD EPYC)."]}